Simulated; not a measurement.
{"material": "amorphous P₀.₉B₀.₁O₂.₄ on Ge", "family": "amorphous insulators on silicon, germanium and other cubic channels", "design": {"channel": "Ge", "host": "P", "guest": "B", "share": 0.1, "nitrogen": 0}, "what": "one cell of amorphous P₀.₉B₀.₁O₂.₄", "formula": "B3O77P29", "method": "Quenched from the melt with the learned potential PET-MAD, which also gave the vibrations, and relaxed with its cell in r²SCAN (our DFT code). The gap with vibrations is from one snapshot, so its difference from the gap at rest is noisy. A gap is at Γ. It passes over one filled level for every 20 anions, and up to as many empty ones that are spread over fewer than ten atoms. The optical permittivity is from r²SCAN in VASP.", "check_against_measurements": {"summary": "This method failed its check, against internal photoemission from one group on 12 channels and photoemission from seven groups on silicon. Between channels, a change in the insulator's conduction edge over the channel's valence edge was 0.68 eV off (root mean square), where 0.5 was allowed and predicting no change gives 0.70. A change of insulator was 0.69 eV off for electrons, against 0.64, and 0.87 for holes, against 0.92. Without silica, both were about twice as far off as predicting no change. Against internal photoemission, the conduction edges of insulators other than silica lay 0.5 eV too low on silicon, on average, and 0.5 eV too high on germanium. Barriers for holes were 0.7 eV too high on average, and Al₂O₃'s and HfO₂'s on silicon 0.9 to 2.3 eV too high. Nine of the alloy channels weren't compared, SiGe among them. The channel's gap, which the barrier for electrons subtracts, is unchecked, as are the density, the permittivity and the bonds.", "properties": {}}, "caveats": ["By our own rule, a cell is partly crystallised if its cations' strongest Bragg peak is over half a perfect crystal's. Glassy ones have 0.15 to 0.4 of it, and some lie between.", "The hybrid's gaps of these glasses can miss those of real films by about 2 eV either way. Silica's is 9.9 eV against a measured 8.9 (Afanas'ev and Stesmans, 2000)."], "quench_ps": 13.8, "partly_crystallised": false, "density_g_cm3": 1.83, "optical_permittivity_zz": 1.915, "gap_ev": {"r2scan": 5.671, "hse06": 6.809, "dielectric_dependent_pbe0": 10.534, "dielectric_dependent_pbe0_with_vibrations": 10.229}, "cations": {"B": {"anions_around": 3.667, "median_bond_angstrom": 1.44}, "P": {"anions_around": 4.034, "median_bond_angstrom": 1.588}}, "largest_force_left_ev_angstrom": 0.822, "structure_from_learned_potential": {"lattice_angstrom": [[13.42, 0.0, 0.0], [0.0, 13.42, 0.0], [0.0, 0.0, 13.42]], "sites_fractional": [["O", 0.5529, 0.3165, 0.1798], ["O", 0.0835, 0.7672, 0.8064], ["O", 0.9952, 0.6976, 0.54], ["P", 0.8442, 0.4823, 0.0907], ["P", 0.7886, 0.7386, 0.333], ["O", 0.1934, 0.483, 0.3618], ["O", 0.6844, 0.7149, 0.3802], ["P", 0.4653, 0.7371, 0.1479], ["P", 0.313, 0.0103, 0.7774], ["O", 0.1472, 0.6871, 0.0941], ["P", 0.6538, 0.7134, 0.4998], ["O", 0.3596, 0.4917, 0.2485], ["O", 0.183, 0.4949, 0.5594], ["P", 0.9429, 0.433, 0.3938], ["P", 0.0436, 0.4689, 0.0238], ["P", 0.3668, 0.666, 0.9545], ["O", 0.6542, 0.4545, 0.8546], ["O", 0.4262, 0.8746, 0.4226], ["P", 0.8877, 0.9156, 0.4018], ["O", 0.406, 0.0648, 0.7298], ["O", 0.4357, 0.5895, 0.923], ["O", 0.4874, 0.5405, 0.373], ["O", 0.8425, 0.4653, 0.4174], ["P", 0.9853, 0.8022, 0.5614], ["O", 0.5455, 0.1175, 0.614], ["O", 0.9359, 0.522, 0.0256], ["B", 0.5036, 0.6169, 0.4455], ["O", 0.9782, 0.8664, 0.3417], ["O", 0.3637, 0.1878, 0.5953], ["O", 0.157, 0.8999, 0.3668], ["O", 0.0824, 0.8695, 0.5353], ["O", 0.0263, 0.493, 0.4546], ["O", 0.9868, 0.3579, 0.3295], ["O", 0.5921, 0.6122, 0.4957], ["P", 0.6642, 0.4818, 0.9574], ["O", 0.3975, 0.0154, 0.551], ["O", 0.9012, 0.8663, 0.5085], ["O", 0.7388, 0.7196, 0.5656], ["O", 0.1363, 0.3456, 0.4975], ["P", 0.1416, 0.4579, 0.4529], ["O", 0.8746, 0.6782, 0.356], ["O", 0.0922, 0.803, 0.2216], ["O", 0.5831, 0.4315, 0.0287], ["O", 0.3871, 0.704, 0.0682], ["P", 0.6931, 0.6988, 0.9475], ["O", 0.4091, 0.8222, 0.58], ["O", 0.4891, 0.0739, 0.9985], ["O", 0.7608, 0.7383, 0.0362], ["O", 0.6198, 0.7703, 0.9159], ["P", 0.1798, 0.5851, 0.0425], ["O", 0.4945, 0.7773, 0.7552], ["O", 0.8784, 0.0222, 0.3997], ["B", 0.851, 0.7069, 0.8253], ["O", 0.242, 0.8435, 0.1229], ["O", 0.2538, 0.7027, 0.2515], ["P", 0.3721, 0.9103, 0.5171], ["O", 0.3734, 0.9252, 0.0372], ["O", 0.5369, 0.5074, 0.1928], ["O", 0.2779, 0.5341, 0.0898], ["O", 0.4134, 0.4155, 0.089], ["O", 0.2462, 0.3569, 0.1661], ["O", 0.7584, 0.7403, 0.2175], ["P", 0.0731, 0.9031, 0.2834], ["O", 0.3558, 0.3276, 0.4646], ["O", 0.3327, 0.0313, 0.8934], ["O", 0.0953, 0.3748, 0.6892], ["O", 0.1105, 0.5455, 0.9532], ["O", 0.4178, 0.8347, 0.1919], ["P", 0.375, 0.3128, 0.5714], ["P", 0.4264, 0.997, 0.9583], ["P", 0.1755, 0.8407, 0.4685], ["P", 0.4292, 0.8319, 0.8196], ["O", 0.2555, 0.9167, 0.5136], ["O", 0.9625, 0.8321, 0.6732], ["P", 0.1676, 0.383, 0.6099], ["O", 0.2047, 0.7376, 0.4619], ["O", 0.3635, 0.7683, 0.8966], ["P", 0.823, 0.6988, 0.1277], ["O", 0.3417, 0.8942, 0.7679], ["P", 0.3134, 0.4381, 0.1499], ["O", 0.4403, 0.6926, 0.4505], ["O", 0.7715, 0.6613, 0.8676], ["O", 0.1036, 0.5149, 0.115], ["P", 0.5258, 0.4044, 0.1251], ["O", 0.7667, 0.4504, 0.0073], ["O", 0.272, 0.3401, 0.6344], ["P", 0.4391, 0.1061, 0.6214], ["O", 0.6511, 0.5954, 0.9879], ["O", 0.0691, 0.9936, 0.2262], ["O", 0.797, 0.583, 0.1326], ["O", 0.9275, 0.7246, 0.1247], ["O", 0.5694, 0.742, 0.1218], ["O", 0.0427, 0.3645, 0.9999], ["O", 0.4463, 0.6613, 0.2395], ["P", 0.9814, 0.7679, 0.7719], ["O", 0.215, 0.0333, 0.7406], ["O", 0.8896, 0.8022, 0.8436], ["O", 0.5742, 0.7971, 0.5053], ["P", 0.457, 0.5498, 0.2652], ["P", 0.1898, 0.7536, 0.1814], ["B", 0.4689, 0.7871, 0.4893], ["O", 0.8657, 0.4084, 0.1651], ["O", 0.4784, 0.9155, 0.8896], ["O", 0.797, 0.8557, 0.3561], ["O", 0.9193, 0.6646, 0.7601], ["O", 0.321, 0.9965, 0.2102], ["O", 0.4597, 0.3506, 0.6285], ["O", 0.2526, 0.6435, 0.9597], ["P", 0.3366, 0.9111, 0.1476]]}, "structure_after_r2scan": {"lattice_angstrom": [[13.405, -0.343, 0.185], [-0.343, 10.932, 0.234], [0.185, 0.234, 13.41]], "sites_fractional": [["O", 0.5711, 0.2298, 0.2099], ["O", 0.1057, 0.8207, 0.7717], ["O", 0.9955, 0.725, 0.5226], ["P", 0.8258, 0.4032, 0.099], ["P", 0.7774, 0.7278, 0.3411], ["O", 0.1254, 0.5354, 0.3665], ["O", 0.6732, 0.7014, 0.3891], ["P", 0.4798, 0.7326, 0.139], ["P", 0.344, 0.0483, 0.7623], ["O", 0.1491, 0.6291, 0.131], ["P", 0.6419, 0.7191, 0.5116], ["O", 0.3681, 0.4648, 0.2644], ["O", 0.1049, 0.5278, 0.5648], ["P", 0.8771, 0.4899, 0.3666], ["P", 0.0369, 0.3723, 0.0535], ["P", 0.3663, 0.6201, 0.9696], ["O", 0.6331, 0.3781, 0.8664], ["O", 0.4294, 0.9049, 0.4081], ["P", 0.8945, 0.9582, 0.3768], ["O", 0.4459, 0.0847, 0.7015], ["O", 0.424, 0.5254, 0.9287], ["O", 0.5004, 0.516, 0.3893], ["O", 0.7774, 0.4412, 0.399], ["P", 0.9898, 0.8513, 0.5479], ["O", 0.5759, 0.2097, 0.5911], ["O", 0.936, 0.444, 0.0592], ["B", 0.4788, 0.5799, 0.4931], ["O", 0.9807, 0.8862, 0.3254], ["O", 0.3945, 0.2747, 0.6198], ["O", 0.1538, 0.9656, 0.3509], ["O", 0.0916, 0.935, 0.5263], ["O", 0.9549, 0.4783, 0.4581], ["O", 0.931, 0.4854, 0.2697], ["O", 0.5777, 0.5999, 0.534], ["P", 0.6592, 0.423, 0.962], ["O", 0.4263, 0.0969, 0.5154], ["O", 0.9101, 0.9292, 0.4923], ["O", 0.7339, 0.7443, 0.5635], ["O", 0.1027, 0.3451, 0.4935], ["P", 0.0726, 0.4829, 0.4548], ["O", 0.8632, 0.6575, 0.3756], ["O", 0.1112, 0.7848, 0.2474], ["O", 0.5862, 0.3758, 0.0527], ["O", 0.3992, 0.6564, 0.0807], ["P", 0.7184, 0.6905, 0.9439], ["O", 0.4031, 0.8699, 0.5755], ["O", 0.5054, 0.1262, 0.001], ["O", 0.7709, 0.7314, 0.0438], ["O", 0.6655, 0.7858, 0.8956], ["P", 0.1802, 0.5133, 0.0714], ["O", 0.4991, 0.7679, 0.7638], ["O", 0.8852, 0.085, 0.3491], ["B", 0.8819, 0.707, 0.8289], ["O", 0.2472, 0.8291, 0.1174], ["O", 0.28, 0.6839, 0.2625], ["P", 0.3817, 0.9663, 0.4958], ["O", 0.3535, 0.9706, 0.0216], ["O", 0.5473, 0.4631, 0.213], ["O", 0.2791, 0.452, 0.1074], ["O", 0.42, 0.3291, 0.1311], ["O", 0.257, 0.2681, 0.2363], ["O", 0.7556, 0.7111, 0.2272], ["P", 0.0823, 0.922, 0.2649], ["O", 0.3396, 0.3271, 0.4429], ["O", 0.3698, 0.1002, 0.8695], ["O", 0.0932, 0.336, 0.6922], ["O", 0.1088, 0.4716, 0.9829], ["O", 0.43, 0.8547, 0.163], ["P", 0.3534, 0.3755, 0.5411], ["P", 0.4378, 0.0426, 0.9523], ["P", 0.1814, 0.9005, 0.4541], ["P", 0.4359, 0.8303, 0.8306], ["O", 0.2682, 0.996, 0.4856], ["O", 0.9622, 0.878, 0.6594], ["P", 0.1362, 0.3929, 0.6011], ["O", 0.207, 0.7745, 0.4535], ["O", 0.3703, 0.7502, 0.9128], ["P", 0.8243, 0.6715, 0.1351], ["O", 0.3489, 0.9048, 0.7826], ["P", 0.3226, 0.3639, 0.1917], ["O", 0.4286, 0.686, 0.4719], ["O", 0.8085, 0.6401, 0.8804], ["O", 0.1038, 0.4143, 0.1428], ["P", 0.5364, 0.3336, 0.1552], ["O", 0.7682, 0.3934, 0.9954], ["O", 0.2548, 0.4052, 0.6012], ["P", 0.4717, 0.1739, 0.6054], ["O", 0.6568, 0.5672, 0.9766], ["O", 0.0811, 0.0037, 0.1785], ["O", 0.7872, 0.532, 0.1328], ["O", 0.9292, 0.7081, 0.1392], ["O", 0.5789, 0.7495, 0.0946], ["O", 0.0247, 0.2472, 0.0244], ["O", 0.4768, 0.6622, 0.246], ["P", 0.9999, 0.8034, 0.756], ["O", 0.2533, 0.0861, 0.7187], ["O", 0.9162, 0.8292, 0.8403], ["O", 0.569, 0.8242, 0.5021], ["P", 0.4729, 0.5253, 0.2841], ["P", 0.2031, 0.7259, 0.1987], ["B", 0.4635, 0.8031, 0.4877], ["O", 0.8064, 0.2987, 0.1672], ["O", 0.4878, 0.9333, 0.8978], ["O", 0.8006, 0.8695, 0.3507], ["O", 0.9464, 0.6667, 0.7556], ["O", 0.317, 0.0219, 0.2063], ["O", 0.4236, 0.488, 0.5557], ["O", 0.2507, 0.6, 0.9863], ["P", 0.3349, 0.9297, 0.1354]]}, "run_times": ["r²SCAN and HSE06 on the channel's crystal in our DFT code (8 atoms): 44 s on 16 vCPUs (Intel Xeon).", "melt, quench and vibrations of the glass with PET-MAD, 6 runs (109 atoms): 2,769 to 3,545 s each on 4 vCPUs (AMD EPYC).", "r²SCAN relaxation of the glass in our DFT code, 5 runs (109 atoms): 585 to 1,845 s each on 16 vCPUs (AMD EPYC, Intel Xeon).", "levels of the glass in our DFT code, once with HSE06 and twice with dielectric-dependent PBE0, 5 runs (109 atoms): 256 to 562 s each on 16 vCPUs (AMD EPYC, Intel Xeon).", "r²SCAN relaxation of the glass in our DFT code, with no result: 3,229 s on 16 vCPUs (Intel Xeon).", "melt and quench of the insulator on the channel with PET-MAD, 10 runs (240 atoms): 537 to 1,461 s each on 16 vCPUs (AMD EPYC, Intel Xeon).", "r²SCAN relaxation of the stack in our DFT code, 10 runs (240 atoms): 346 to 1,359 s each on 16 vCPUs (AMD EPYC, Intel Xeon)."]}